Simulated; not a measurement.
{"formula": "ZrF4", "space_group": "I4_1/amd", "property": "effective masses", "method": {"name": "r²SCAN without spin–orbit coupling or phonons, as the bare bands' conductivity masses, averaged over each edge's carriers at 300 K", "program": "The DFT code and BoltzTraP2 26.3.1"}, "notes": ["A carrier's mass is the harmonic mean over directions.", "The distance to the next band is the least at one k-point, among the states within 0.1 eV of the edge.", "Coordinates of k are in the reciprocal axes of the conventional cell.", "The remaining notes are on the crystal's structure and ground state.", "The gap of a halide in r²SCAN is typically 25 to 35% too narrow, by our tests."], "caution": "Some of these results are doubtful; see the notes after them.", "structure": {"origin_choice": 2, "cell": {"a": 6.532, "c": 5.676}, "sites": [["Zr", "4a", 0, 0.75, 0.125], ["F", "16h", 0, 0.0603, 0.1921]], "relaxed_in": "r²SCAN", "starting_structure": "a calculated one from the Alexandria database"}, "values": {"electron_mass_mₑ": 8.5, "electron_masses_by_direction_mₑ": {"in the ab plane": 8.0, "along c": 9.8}, "electron_density_of_states_mass_mₑ": 13, "effective_density_of_conduction_states_at_300_K_per_cm3": 1.1e+21, "conduction_bottom_at": "near k = (0.16, 0, 0)", "distance_to_the_next_conduction_band_eV": 0.29, "hole_mass_mₑ": 2.8, "hole_masses_by_direction_mₑ": {"in the ab plane": 7.8, "along c": 1.2}, "hole_density_of_states_mass_mₑ": 3.8, "effective_density_of_valence_states_at_300_K_per_cm3": 1.9e+20, "valence_top_at": "Γ", "distance_to_the_next_valence_band_eV": 0.19}, "ground_state": {"method": "r²SCAN", "program": "dft", "energy_above_hull_meV_per_atom": 49, "magnetic_order": "none"}, "notes_on_the_results": {"notes": ["The conduction band comes within 0.02 eV of its bottom at Γ too.", "The remaining notes are on the crystal's structure and ground state.", "The crystal lies 49 meV per atom above another structure of this formula, a measured one (COD 2019609) in space group P2_1/c."], "on_the_method": {"known_error": "We have no test on bands as narrow as its electrons', whose masses depend strongly on the functional, and whose real carriers often hop as small polarons, while in our tests the holes' masses of nine semiconductors were 13% off HSE06's."}}, "run_times": {"this_property": ["r²SCAN single point with band energies, 3 runs (10 atoms, 72 k-points): from 10 s (bands at 1 k-point) to 12 s (bands at 75 k-points) on 4 vCPUs (Intel Xeon), summing to 33 s.", "r²SCAN single point with band energies, 3 runs (10 atoms, 72 k-points): from 8 s (bands at 204 k-points) to 11 s (bands at 320 k-points) on 16 vCPUs (Intel Xeon), summing to 27 s.", "BoltzTraP2, band interpolation and Boltzmann transport (10 atoms, 6 bands, 310 irreducible k-points): 7 s on 4 vCPUs (AMD EPYC).", "Together these used 9.9 vCPU-minutes."]}}